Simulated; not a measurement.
{"formula": "La6SbAs2Te3", "space_group": "C2/m", "property": "Bader charges", "method": {"name": "r²SCAN+rVV10, with Bader's analysis of the density", "program": "our DFT code", "known_error": "In our tests on over 100 crystals, our DFT code's and VASP's mean charges of an element differed by 0.01 e in the median, and by about 0.3 e at most, in perchlorates, where our DFT code's match a calculation with all the electrons."}, "notes": ["A Bader charge is not an oxidation state: in a salt it's usually smaller, and in an alloy it also counts how the atoms share the space.", "Our own script averages the atoms' charges, and gives any maximum of the density on a bond between two like atoms of a non-metal or metalloid to those atoms.", "Electrons between the atoms, as in an electride, count as an atom's unless the density has a maximum there.", "The values leave out spin–orbit coupling."], "values": {"mean_charges_e": {"La": 1.57, "Sb": -1.68, "As": -1.83, "Te": -1.37}, "mean_basin_volumes_Å3": {"La": 24.1, "Sb": 42.5, "As": 36.4, "Te": 43.1}}, "structure": {"cell": {"a": 19.739, "b": 4.484, "c": 9.078, "beta": 104.12}, "sites": [["La", "4i", 0.1672, 0, 0.1048], ["La", "4i", 0.1731, 0, 0.5694], ["La", "4i", 0.4912, 0, 0.7489], ["Sb", "2a", 0, 0, 0], ["As", "4i", 0.332, 0, 0.665], ["Te", "2c", 0, 0, 0.5], ["Te", "4i", 0.3362, 0, 0.1666]], "relaxed_in": "r²SCAN+rVV10", "starting_structure": "a calculated one from the Alexandria database"}, "ground_state": {"method": "r²SCAN+rVV10", "program": "our DFT code", "energy_above_hull_meV_per_atom": 8, "magnetic_order": "none"}, "run_times": {"this_property": ["Our DFT code, r²SCAN+rVV10 single point with Bader charges (12 atoms, 270 k-points): 14 s on 16 vCPUs (AMD EPYC)."]}}